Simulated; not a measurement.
{"fragment": "BF", "formula": "BF", "face": "Ir(111)", "about": "Part of a network of reactions for the thermal atomic layer deposition of Ir on itself. The slab was cut from the crystal at rev-vdW-DF2's lattice (a = 3.859 Å), and is 11.1 Å thick, with its lowest 67% of atoms held. In rev-vdW-DF2's tests of this slab with Cl, CO and an adatom, a finer k-mesh than the energies' moved an energy of adsorption by up to 0.02 eV (1.0%), a wider cell (where the site was the same) by 0.05 eV (2.3%), and more held layers by 0.06 eV (2.9%), where the percentages are of those energies' mean size.", "method": "Plane-wave PAW DFT. rev-vdW-DF2 made the structures and vibrations, from starts that learned potentials proposed, and r²SCAN+rVV10, optB88-vdW and RPBE are single points on those structures. optB88-vdW is close kin to rev-vdW-DF2, so their agreement shows little, and RPBE has no dispersion, so it binds large fragments too weakly. A star marks what is adsorbed. Each fragment is alone in its cell on a clean face, where a film that grows is crowded and rough. Energies are electronic, with no zero-point energy unless they say so. The slab is Ir96, with its lowest 64 atoms held, in a cell of 1.03 nm² by 27.5 Å, with a dipole correction. Its k-mesh is 2×2 shifted for structures and 3×3 shifted for energies, which are extrapolated from a Gaussian smearing of 0.2 eV. Each energy had a search for lower electronic states. rev-vdW-DF2's also tested for a magnet, and the other methods have spin only where it found one. Free molecules and solids were relaxed in rev-vdW-DF2 too, in cells and meshes of their own, and each method has one cutoff for them and the slab. Atoms count as bonded within 1.22 times the sum of their covalent radii plus 0.1 Å, and hollows of different stacking aren't told apart. Wavenumbers are with the slab held still, so by the reduced mass the stretch of a bond to one of its atoms is too low, by up to about half where that atom is much the lighter.", "search": "The learned potential PET-MAD relaxed 40 starts, which were made by docking it at random sites. It then tried 16 changes to the lowest. Another learned potential relaxed 48 more starts. DFT relaxed 2 of the proposed structures.", "known_errors": ["Against 9 binding energies of H, O and small molecules on Ru, Rh and Ir, derived from measurements, the mean absolute error was 0.33 eV (29% of the mean size) in rev-vdW-DF2, 0.49 (43%) in r²SCAN+rVV10, 0.33 (29%) in optB88-vdW and 0.29 (25%) in RPBE. In rev-vdW-DF2, all of them were too strong. RPBE's error is mostly that of NH₃ and two alkanes, which it binds too weakly or not at all. In rev-vdW-DF2, 7 differences between them of over 0.2 eV (0.61 on average) were 25% off, and 100% had the right sign. So rev-vdW-DF2 missed our pass mark (0.2 eV and 25%, with differences under 50% off and 85% right in sign). Trends between faces are barely tested. No measured case had a halogen, a precursor or a large ligand, or was on Mo or a compound.", "A random 75 early fragments were searched again, about three times as hard and from another seed. In rev-vdW-DF2 that found a state over 0.1 eV lower (3% of a mean formation energy) in 6 of them, by at most 0.8 eV. The larger ones among them had had about 50 to 65 starts on PET-MAD, where later ones have 112."], "formation_energy_eV": {"reaction": "BH3(g) + HF(g) → BF* + 2 H2(g)", "rev-vdW-DF2": -3.37, "r²SCAN+rVV10": -3.57, "optB88-vdW": -3.28, "RPBE": -2.91, "range": "0.66 eV, 20% of their mean size (0.29 eV without RPBE)", "signs": "agree"}, "in_rev-vdW-DF2": {"bonded": "B to 3 Ir", "bonds_to_the_slab_Å": {"B1–Ir(s)": [2.13, 2.14, 2.14]}, "own_bonds_Å": {"B1–F2": 1.32}, "bader_charge_e": 0.25, "bader_charges_e": {"B1": 1.07, "F2": -0.82}, "work_function_eV": {"clean": 5.75, "with_it": 5.93}, "d_band_centre_of_the_bonded_atoms_when_clean_eV": -2.13, "largest_move_of_a_slab_atom_Å": 0.09, "wavenumbers_cm-1": "139 141 335 342 352 1269", "poses_and_their_eV_above_it_on_the_structures_mesh": [["B to 3 Ir", 0.0], ["B to 3 Ir", 0.13]], "structure_Å": "B1 0.00 0.00 1.46; F2 0.00 0.00 2.78; Ir(s) -1.42 -0.80 0.06; Ir(s) 1.40 -0.81 0.06; Ir(s) -0.02 1.63 0.06"}, "run_times": ["a search for a fragment's poses with the learned potential PET-MAD (98 atoms): 171 s on 16 vCPUs (AMD EPYC).", "relaxations with a learned potential, and not DFT (98 atoms): 6 s on one shared H100.", "rev-vdW-DF2 relaxation of a slab, 3 runs (96 to 98 atoms): 58 to 103 s each on 16 vCPUs (AMD EPYC).", "rev-vdW-DF2 single point on a slab, with a search for lower electronic states, 3 runs (96 to 98 atoms): 30 to 690 s each on 16 vCPUs (AMD EPYC, Intel Xeon).", "r²SCAN+rVV10 single point on a slab, with a search for lower electronic states, 2 runs (96 to 98 atoms): 206 to 359 s each on 16 vCPUs (AMD EPYC, Intel Xeon).", "optB88-vdW single point on a slab, with a search for lower electronic states, 2 runs (96 to 98 atoms): 52 to 176 s each on 16 vCPUs (AMD EPYC, Intel Xeon).", "RPBE single point on a slab, with a search for lower electronic states, 2 runs (96 to 98 atoms): 39 to 176 s each on 16 vCPUs (AMD EPYC, Intel Xeon).", "rev-vdW-DF2 force constants of an adsorbate by finite differences in the DFT code (98 atoms): 696 s on 16 vCPUs (Intel Xeon)."]}